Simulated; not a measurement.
{"formula": "ZnZr(SO4)3", "space_group": "R3c", "property": "Seebeck coefficient against doping and temperature", "of": {"carriers": "electrons"}, "method": {"name": "Boltzmann equation at a constant relaxation time, on r²SCAN's bands with spin–orbit coupling", "program": "The DFT code and BoltzTraP2 26.3.1", "known_error": "In our only tests with gaps over 1 eV in r²SCAN, on three oxides and TiCoSb, whose gaps reach 2.2 eV, it fell short of all 14 measured coefficients, typically by a third."}, "notes": ["BoltzTraP2 interpolated the bands from 16 k-points that symmetry leaves distinct, and misses further points near the edges by about 3 meV.", "Each mass is that of one parabolic band with as many electrons and the same conductivity or Seebeck coefficient.", "The values without an axis are for grains of all orientations side by side.", "While one sign of carrier conducts, the coefficient depends on how the relaxation time changes with energy, and not on its length. The second set of values has scattering in proportion to the density of states, which in doped crystals missed measurements by more, nearly always falling short, and sometimes had the wrong sign.", "The highest power factor is sought among the dopings of 10¹⁷ to 10²¹ per cm³ that give the coefficient the carriers' own sign, and leave the Fermi level within 0.5 eV of the gap.", "Doping only moves the Fermi level in the static crystal's bands, which is crude at 10²¹ per cm³. Phonon drag and polarons are left out, and whether the crystal can be so doped or so heated isn't calculated.", "The remaining notes are on the crystal's structure and ground state.", "The gap in r²SCAN is typically 20 to 30% too narrow, by our tests."], "caution": "Some of these results are doubtful; see the notes after them.", "structure": {"cell": {"a": 8.74, "c": 22.583}, "sites": [["Zn", "6a", 0, 0, 0.0005], ["Zr", "6a", 0, 0, 0.2105], ["S", "18b", 0.0121, 0.2945, 0.1021], ["O", "18b", 0.0285, 0.2083, 0.7615], ["O", "18b", 0.0384, 0.2132, 0.0501], ["O", "18b", 0.1534, 0.4644, 0.8222], ["O", "18b", 0.1598, 0.4693, 0.112]], "relaxed_in": "r²SCAN", "starting_structure": "a calculated one from the Materials Project"}, "values": {"net_doping_per_cm3": [1e+18, 1e+19, 1e+20, 1e+21], "seebeck_coefficient_microvolt_per_K": {"300 K": [-711, -512, -314, -111], "600 K": [-753, -555, -356, -153], "900 K": [-782, -583, -385, -184]}, "seebeck_coefficient_with_scattering_by_density_of_states_microvolt_per_K": {"300 K": [-684, -486, -288, -97], "600 K": [-743, -544, -346, -146], "900 K": [-776, -577, -379, -179]}, "seebeck_coefficient_by_axis_microvolt_per_K": {"a": {"300 K": [-709, -511, -312, -109], "600 K": [-751, -553, -354, -151], "900 K": [-780, -581, -383, -182]}, "c": {"300 K": [-714, -515, -316, -114], "600 K": [-756, -558, -359, -157], "900 K": [-785, -586, -388, -187]}}, "conductivity_over_relaxation_time_1e18_per_ohm_m_s": {"300 K": [0.0051, 0.051, 0.5, 4.0], "600 K": [0.0028, 0.028, 0.27, 2.3], "900 K": [0.0018, 0.018, 0.17, 1.5]}, "conductivity_over_relaxation_time_by_axis_1e18_per_ohm_m_s": {"a": {"300 K": [0.0049, 0.049, 0.48, 3.8], "600 K": [0.0026, 0.026, 0.26, 2.1], "900 K": [0.0016, 0.016, 0.16, 1.4]}, "c": {"300 K": [0.0056, 0.056, 0.55, 4.4], "600 K": [0.0031, 0.031, 0.3, 2.6], "900 K": [0.002, 0.02, 0.2, 1.7]}}, "fermi_level_above_the_conduction_band_bottom_eV": {"300 K": [-0.17, -0.11, -0.05, 0.02], "600 K": [-0.39, -0.27, -0.15, -0.02], "900 K": [-0.62, -0.44, -0.26, -0.07]}, "conductivity_mass_in_electron_masses": {"300 K": [5.5, 5.5, 5.6, 7.1], "600 K": [10, 10, 10, 12], "900 K": [16, 16, 16, 19]}, "seebeck_mass_in_electron_masses": {"300 K": [5.4, 5.4, 5.3, 4.1], "600 K": [3.7, 3.7, 3.7, 3.1], "900 K": [3.1, 3.1, 3.1, 2.8]}, "highest_power_factor_over_relaxation_time_1e10_W_per_m_K2_s": {"300 K": 6.9, "600 K": 5.8, "900 K": 5.1}, "doping_at_that_power_factor_per_cm3": {"300 K": 4e+20, "600 K": 6e+20, "900 K": 8e+20}, "seebeck_coefficient_at_that_power_factor_microvolt_per_K": {"300 K": -197, "600 K": -201, "900 K": -201}, "gap_of_these_bands_eV": 4.66}, "ground_state": {"method": "r²SCAN", "program": "dft", "energy_above_hull_meV_per_atom": 0, "magnetic_order": "none"}, "notes_on_the_results": {"notes": ["The electrons are so heavy that they may hop rather than move in bands, which the calculation assumes.", "The bands have a gap of 4.66 eV, against a gap of 4.67 eV without spin–orbit coupling.", "Within 0.3 eV of their bottom, the conduction bands have minima at the zone-boundary point k = (0, 0.5, 1) (3 valleys), at Γ (one valley, in one spin–orbit branch), at Γ (one valley, 0.05 eV higher), at Γ (one valley, 0.12 eV higher) and further off at other points. Here k is in the reciprocal axes of the conventional cell. Valleys with a barrier of under 15 meV between them count as one. Where the coupling parts the spins, a valley that is named for a point may lie beside it."]}, "run_times": {"this_property": ["r²SCAN+SOC single point with band energies, 2 runs (34 atoms, 25 k-points): 49 s (bands at 24 k-points) and 79 s (bands at 16 k-points) on 16 vCPUs (Intel Xeon).", "BoltzTraP2, band interpolation and Boltzmann transport (34 atoms, 48 bands, 16 irreducible k-points): 8 s on 4 vCPUs (AMD EPYC).", "BoltzTraP2, band interpolation and search for valleys (34 atoms, 48 bands, 16 irreducible k-points): 2 s on 4 vCPUs (AMD EPYC).", "Together these used 35 vCPU-minutes."]}}